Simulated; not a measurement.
{"series": "Loss of X from GeH2X2 as a radical, in the gas", "what_changes": "the ligand X", "about": "These values are gathered from the members' own records, and the series may have further members that aren't given here. A pair of members is compared in the methods that have both. The methods disagree on it if two put it in opposite orders, each by more than any stated margin, and it's otherwise too close to tell if one is within that margin. Signs are counted likewise. A percentage is null where the mean size is within the margin. Agreement between methods doesn't show that they're right.", "quantities": [{"quantity": "the reaction's enthalpy at 298 K, in kJ/mol", "methods_and_checks": ["Single points, in Gaussian bases, on PBE0-D3(BJ) structures, with shared vibrational and spin–orbit terms. CCSD(T) is in a triple-zeta basis, with MP2's correction to quadruple zeta. A member may never have been made. The check that follows covers only the members that are marked as within it. On 36 measured main-group bond enthalpies (nearly all to H, halogens or alkyls, and none of them to Ga or In), ωB97M-V is off by a mean of 10 kJ/mol (3.1%), and passes the marks that were set beforehand."], "members": [{"member": "GeH2Me2 (X = Me)", "note": "It's within the check.", "ωB97M-V": 329.4, "PBE0-D3(BJ)": 322.7, "r²SCAN-D4": 305.8, "ωB97M(2)": 336.8, "CCSD(T)": 331.8}, {"member": "GeH2Et2 (X = Et)", "note": "It's within the check.", "ωB97M-V": 312.0, "PBE0-D3(BJ)": 302.7, "r²SCAN-D4": 285.6, "ωB97M(2)": 321.1, "CCSD(T)": 318.4}, {"member": "GeH2F2 (X = F)", "note": "It's within the check.", "ωB97M-V": 534.5, "PBE0-D3(BJ)": 523.4, "r²SCAN-D4": 531.2, "ωB97M(2)": 541.0, "CCSD(T)": 542.1}, {"member": "GeH2Cl2 (X = Cl)", "note": "It's within the check.", "ωB97M-V": 396.5, "PBE0-D3(BJ)": 394.1, "r²SCAN-D4": 392.2, "ωB97M(2)": 400.9, "CCSD(T)": 395.6}, {"member": "GeH2Br2 (X = Br)", "note": "It's within the check.", "ωB97M-V": 323.2, "PBE0-D3(BJ)": 331.3, "r²SCAN-D4": 329.1, "ωB97M(2)": 337.7, "CCSD(T)": 335.4}, {"member": "GeH2I2 (X = I)", "note": "It's within the check.", "ωB97M-V": 249.0, "PBE0-D3(BJ)": 260.9, "r²SCAN-D4": 253.1, "ωB97M(2)": 266.6, "CCSD(T)": 263.8}, {"member": "GeH2(NMe2)2 (X = NMe2, dimethylamido)", "ωB97M-V": 290.3, "PBE0-D3(BJ)": 276.0, "r²SCAN-D4": 257.7, "ωB97M(2)": 302.7, "CCSD(T)": 302.7}], "agreement": {"margin": 4.0, "all methods": {"on_each_member's_sign": {"agree": 7, "disagree": 0}, "on_each_pair's_order": {"agree": 20, "disagree": 1}}, "PBE0-D3(BJ) against ωB97M-V": {"on_each_member's_sign": {"agree": 7, "disagree": 0}, "on_each_pair's_order": {"agree": 20, "disagree": 1}, "mean_difference": -3.4, "mean_absolute_difference_as_percent_of_the_mean_size": 2.6, "mean_absolute_difference_in_changes_between_members_as_percent_of_their_mean_size": 11.4}, "r²SCAN-D4 against ωB97M-V": {"on_each_member's_sign": {"agree": 7, "disagree": 0}, "on_each_pair's_order": {"agree": 20, "disagree": 1}, "mean_difference": -11.5, "mean_absolute_difference_as_percent_of_the_mean_size": 4.1, "mean_absolute_difference_in_changes_between_members_as_percent_of_their_mean_size": 18.1}, "ωB97M(2) against ωB97M-V": {"on_each_member's_sign": {"agree": 7, "disagree": 0}, "on_each_pair's_order": {"agree": 20, "disagree": 0, "too_close_to_tell": 1}, "mean_difference": 10.3, "mean_absolute_difference_as_percent_of_the_mean_size": 3.0, "mean_absolute_difference_in_changes_between_members_as_percent_of_their_mean_size": 5.6}, "CCSD(T) against ωB97M-V": {"on_each_member's_sign": {"agree": 7, "disagree": 0}, "on_each_pair's_order": {"agree": 20, "disagree": 0, "too_close_to_tell": 1}, "mean_difference": 7.84, "mean_absolute_difference_as_percent_of_the_mean_size": 2.3, "mean_absolute_difference_in_changes_between_members_as_percent_of_their_mean_size": 6.7}}}, {"quantity": "the length of the bond that breaks, in Å", "methods_and_checks": ["Relaxed in PBE0-D3(BJ), in the DFT code. On 33 measured gas-phase bond lengths, PBE0-D3(BJ) is off by a mean of 0.009 Å (0.5%), and passes the marks that were set beforehand."], "members": [{"member": "GeH2Me2 (X = Me)", "PBE0-D3(BJ)": 1.948}, {"member": "GeH2Et2 (X = Et)", "PBE0-D3(BJ)": 1.957}, {"member": "GeH2F2 (X = F)", "PBE0-D3(BJ)": 1.72}, {"member": "GeH2Cl2 (X = Cl)", "PBE0-D3(BJ)": 2.137}, {"member": "GeH2Br2 (X = Br)", "PBE0-D3(BJ)": 2.291}, {"member": "GeH2I2 (X = I)", "PBE0-D3(BJ)": 2.505}, {"member": "GeH2(NMe2)2 (X = NMe2, dimethylamido)", "PBE0-D3(BJ)": 1.826}]}]}